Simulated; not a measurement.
{"formula": "CsCuO", "space_group": "Cmcm", "property": "dielectric response", "method": {"name": "r²SCAN perturbation theory for the field, and r²SCAN+rVV10 finite displacements for the vibrations, at 0 K", "program": "dft", "known_error": "In our tests against measurements, in r²SCAN, electronic permittivities under 5, in transition metals' compounds, were typically 10% off (4 crystals), and static ones under 20 were 4% off (85, mostly measured at room temperature)."}, "notes": ["In our tests on crystals that have gaps under 1.5 eV and no Pb or Bi, the electronic permittivity was up to 40% off.", "Our six compounds of Cu had electronic permittivities 15 to 38% too high.", "The indices and the reflectance, at normal incidence, hold well below the gap and above the vibrations, and the polarisability is by Clausius and Mossotti's relation. A single permittivity is a mean over directions, and the single index and the reflectance follow from the mean electronic permittivity. The principal indices are listed lowest first, and the birefringence is their spread.", "Tensors have x along a and y in the plane of a and b, and a Born tensor is that of the atom at its site's listed position, with a row for each direction of the field.", "The listed frequencies are harmonic, at Γ and transverse, with each degenerate set given once. Stability away from Γ wasn't calculated.", "The remaining notes are on the crystal's structure and ground state.", "r²SCAN+rVV10 puts Cu's and Ag's filled d levels too high, so such a compound's gap is typically 0.8 to 1.5 eV too narrow, and can close."], "caution": "Some of these results are doubtful; see the notes after them.", "structure": {"cell": {"a": 5.958, "b": 10.303, "c": 4.925}, "sites": [["Cs", "4c", 0, 0.317, 0.25], ["Cu", "4a", 0, 0, 0], ["O", "4c", 0, 0.8709, 0.25]], "relaxed_in": "r²SCAN+rVV10", "starting_structure": "a measured one from the Crystallography Open Database"}, "values": {"static_permittivity": 8.94, "electronic_permittivity": 3.96, "ionic_permittivity": 4.98, "refractive_index": 1.99, "principal_refractive_indices": [1.76, 1.814, 2.341], "birefringence": 0.58, "reflectance_below_the_gap": 0.109, "electronic_polarisability_Å3_per_formula_unit": 8.95, "static_permittivity_tensor": [[6.09, 0, 0], [0, 5.82, 0], [0, 0, 14.9]], "electronic_permittivity_tensor": [[3.1, 0, 0], [0, 3.29, 0], [0, 0, 5.48]], "born_charges_e": [{"site": "Cs", "mean": 1.33, "tensor": [[1.55, 0, 0], [0, 1.27, 0], [0, 0, 1.17]]}, {"site": "Cu", "mean": 0.26, "tensor": [[-0.51, 0, 0], [0, 0.37, -0.77], [0, -1.25, 0.92]]}, {"site": "O", "mean": -1.59, "tensor": [[-1.04, 0, 0], [0, -1.64, 0], [0, 0, -2.09]]}], "infrared_active_frequencies_cm-1": [44, 97, 98, 158, 250, 267, 571, 633], "permittivity_that_each_adds": [2.93, 0.83, 0.75, 0.01, 0.01, 0.17, 0.2, 0.08], "other_optical_frequencies_cm-1": [50, 68, 72, 120, 152, 491, 556], "highest_polar_longitudinal_frequency_cm-1": 657}, "ground_state": {"method": "r²SCAN+rVV10", "program": "dft", "energy_above_hull_meV_per_atom": 0, "magnetic_order": "none"}, "notes_on_the_results": {"notes": ["The least direct gap is only 1.19 eV in r²SCAN+rVV10, whose gaps are usually too narrow, so the electronic permittivity and the figures that grow with it may be too large. In our tests r²SCAN's ε∞ was 7% above measurement in GaAs, but 29% in Cu₂O, whose band edge has d states.", "Of the 4.98 that the ions add to the mean permittivity, 2.93 comes from the vibration at 44 cm⁻¹ (kinetic energy 50% Cu, 37% Cs and 13% O), 0.83 from that at 97 cm⁻¹ (58% Cu and 37% Cs) and 0.75 from that at 98 cm⁻¹ (50% Cu, 37% Cs and 13% O). The polar vibrations' mean frequency, weighted by what each adds and taken over inverse squares, is 55 cm⁻¹.", "The lowest optical vibration's kinetic energy is 50% Cu, 37% Cs and 13% O, and the highest one's 67% O and 33% Cu.", "The structure's symmetry forbids piezoelectricity."]}, "run_times": {"this_property": ["r²SCAN+rVV10 finite-difference Γ-point phonons with their ground state, 2 runs (6 atoms): 18 s (160 k-points) and 52 s (600 k-points) on 16 vCPUs (AMD EPYC).", "r²SCAN DFPT permittivity and Born charges with their ground state (6 atoms, 160 k-points, further k-points of its own for the field's response): 12 s on 16 vCPUs (AMD EPYC).", "Together these used 22 vCPU-minutes."]}}